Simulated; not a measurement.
{"defect": "N in place of O", "place": "1.8 Å from the electrode's outer plane at interface 2", "stack": "orthorhombic Hf₀.₅Zr₀.₅O₂ between W(001) electrodes", "series": ["N in place of O, in a stack of orthorhombic Hf₀.₅Zr₀.₅O₂ between W(001) electrodes, by its depth", "Impurities in place of O at interface 2, in a stack of orthorhombic Hf₀.₅Zr₀.₅O₂ between W(001) electrodes, by the element", "N in place of O at the interface, for orthorhombic Hf₀.₅Zr₀.₅O₂ between electrodes, by the electrode"], "model": "The clean cell has 258 atoms and an area of 133 Å², with sides of 11.4 and 11.7 Å. It repeats the electrode and the oxide with no vacuum, so it's a shorted capacitor with two interfaces, whose outer planes of metal are 18.3 Å apart. The electrode is 6 atomic planes of bcc W(001). It's strained by +3.0% and −1.2% in the plane, to fit the oxide, which has r²SCAN's lattice. The oxide has its exact formula, with no further oxygen for the electrode. Its interior is polarised across the layers, from interface 2 towards interface 1, and its planes of Hf and Zr alternate. From interface 1 to 2, its planes of 10 cations have 10, 20, 20, 20, 20, 18 and 12 O atoms before, between and after them. At interface 2 the electrode has drawn O outwards, so that the oxide's outer layers there are rebuilt and have O vacancies of their own. The learned potential PET-MAD annealed its faces from 2200 K, with springs that kept the electrode whole and the layers from mixing. r²SCAN took the lowest of 3 such stacks, tried 14 local disturbances on it (none of the last round lowered it by over 0.06 eV), and relaxed its atoms and period. It is one model, and a real interface has many structures.", "method": "Plane-wave PAW DFT, with waves that fade out about a cutoff of 510 eV and end at 561, a shifted 2×2×1 k-mesh and 0.2 eV of Gaussian smearing, extrapolated to none. The meta-GGA r²SCAN relaxed all the atoms. The screened hybrid HSE06, the meta-GGA LAK and the GGA PBEsol are single points on its structures. Each functional's last run had a search for lower electronic states, and a free spin unless a note says otherwise. A hybrid gives the oxide the widest gap of these, and is the least suited to the metal. The learned potential PET-MAD relaxed 12 starts at this site. r²SCAN relaxed 1 of the resulting forms. Before r²SCAN's lowest form was chosen, another learned potential relaxed 64 distortions of the best so far, and r²SCAN relaxed 2 of the new forms that it gave. The lattice is the clean stack's. Every formation energy includes r²SCAN's step to a 4×4×1 mesh, which is −0.01 eV. The oxide's band edges are its bulk's in the same functional, lined up by the potential at its inner atoms. The cell is neutral, so any charge on the defect comes from the electrodes, whose Fermi level sets it. Every value is for this cell's 7.5 × 10¹³ defects per cm², with no correction to a lone defect. Inside the oxide that density favours smaller charges, lowers a positive defect's levels and raises a negative one's. No value has vibrations or temperature.", "known_errors": "Against 10 measured barriers for electrons, in stacks with stoichiometric interfaces, HSE06 was 1.34 eV off on average (42% of their size), mostly too low. That failed our check, as it did no better between like cases than predicting no change. Against 8 measured barriers for electrons, in stacks with oxidised interfaces, HSE06 was 0.80 eV off on average (25% of their size), mostly too low. That failed our check, as it did no better between like cases than predicting no change. A defect's shift of the barrier had the measured sign in 9 of 9 cases in HSE06, as a median over sites, though 7 of those medians were under 0.1 eV. No formation energy or size of a shift was checked. Where this model's barriers differ from a real gate's, a defect inside the oxide can take another charge there, and its energy differs by about its charge times that. In r²SCAN, doubling the cell's area (at one k-point) lowered the formation energies of charged defects inside the oxide by 0.07 to 0.21 eV in HfO₂ (four cases, averaging 3.5% of their mean size) and by 0.4 to 0.5 eV in SiO₂ (three, 23%). It moved two in amorphous Al₂O₃ by −0.1 and +0.7 eV, the second of which had rebuilt the small cell's glass, and two at an interface by up to 0.06 eV. A harder search, from other random starts, agreed within 0.02 eV in 22 of 23 sampled cases, and lowered one O vacancy in a glass by 1.4 eV (23%). Both used only PET-MAD. Further starts from another learned potential lowered 5 of 50 cases by over 0.1 eV, by a median of 0.4 eV (19%) and up to 4.8, and the method says whether this case had those. No search annealed, so a lower form can still be missed, above all in a glass.", "notes": ["In PBEsol the oxide's inner atoms hold a little charge at the Fermi level, in the tails of the electrode's states or in states of their own."], "conventions": "A formation energy exchanges atoms with N₂ molecules and O₂ molecules. Edges and peaks count from the Fermi level, and the near atoms' places from the defect, with z rising through the oxide from interface 1 to 2. The barrier runs from the Fermi level to the oxide's conduction edge. The bands' shift fades towards a far electrode because the two are shorted. The barrier's shift follows that of the bands back to the nearer interface, and a positive one raises the electrode's effective work function. A peak is one in the density of Kohn–Sham states on the oxide's atoms near the defect, between −5 and +2.8 eV, and isn't a charge transition level. An orbital of both spins that lay wholly on those atoms would count as two states.", "the_site_in_the_clean_stack_in_r²SCAN": [{"atom": "O258", "bonds_angstrom": ["W 2.01", "Zr 2.05", "Zr 2.13"], "bader_charge": -1.29}], "formation_energy_eV": {"HSE06": 2.83, "LAK": 2.85, "r²SCAN": 2.86, "PBEsol": 2.84}, "electron_barrier_of_the_clean_interface_eV": {"HSE06": 1.59, "LAK": 1.29, "r²SCAN": 1.24, "PBEsol": 1.04}, "shift_of_that_barrier_eV": {"HSE06": -0.05, "LAK": -0.05, "r²SCAN": -0.04, "PBEsol": -0.04}, "agreement_of_the_functionals": {"formation_energy": "the same sign in all, with a spread of 0.03 eV, or 1% of its mean size", "shift_of_the_barrier": "the same sign in all, with a spread of 0.01 eV"}, "relaxed_structure": {"r²SCAN": {"bonds_angstrom": {"N259": {"W1": 1.9, "Zr246": 2.11, "Zr245": 2.11}}, "largest_move_of_a_host_atom_angstrom": {"within 5 Å": 0.21, "beyond": 0.06}, "near_atoms_angstrom": {"N259": [0.0, 0.0, 0.0], "W1": [0.02, 0.07, 1.9], "Zr246": [-0.47, 1.94, -0.67], "Zr245": [0.48, -2.0, -0.46], "O235": [0.75, -1.38, -2.34], "O256": [-2.44, 1.45, -0.16], "O253": [-1.65, -2.54, -0.2], "O255": [1.5, 2.67, 0.02], "O236": [0.94, 1.79, -2.32], "O249": [2.59, -1.78, -0.15], "O233": [-2.18, 0.27, -2.58], "W10": [2.57, -1.74, 1.87], "W2": [-2.86, 1.52, 1.75], "W13": [1.75, 2.65, 1.95], "Zr247": [2.82, 2.09, -1.42], "W4": [-1.93, -2.72, 1.86], "Zr241": [-3.71, 0.05, -1.2]}}}, "other_minima_without_the_electronic_search": {"r²SCAN": [{"eV_higher": 0.74, "bonded_to": "two Zr and one W"}, {"eV_higher": 0.82, "bonded_to": "five W and one Zr"}]}, "electrons": {"HSE06": {"oxide_edges_nearest_the_defect_in_the_clean_stack_eV": {"valence": -3.98, "conduction": 1.59}, "those_edges_as_the_layer_of_defects_shifts_them_eV": {"valence": -4.0, "conduction": 1.57}, "peaks_that_it_adds_in_that_gap": "none found", "bader_electrons_gained_by_the_electrode": -0.22, "bader_charges": {"N259": -1.57, "W1": 0.45, "Zr246": 2.58, "Zr245": 2.51}, "their_changes_from_the_clean_stack": {"W1": 0.24, "Zr246": -0.05, "Zr245": 0.12}, "spin_on_the_near_atoms_muB": 0.0, "shift_of_the_oxide's_bands_eV_by_distance_from_that_interface": {"4 Å": -0.03, "7 Å": -0.04, "9 Å": -0.03, "12 Å": -0.02, "14 Å": -0.01}}, "LAK": {"oxide_edges_nearest_the_defect_in_the_clean_stack_eV": {"valence": -3.28, "conduction": 1.29}, "those_edges_as_the_layer_of_defects_shifts_them_eV": {"valence": -3.31, "conduction": 1.27}, "peaks_that_it_adds_in_that_gap": [{"eV": -2.8, "state": "filled", "states_on_the_near_atoms": 0.4, "mostly_on": ["N259"]}], "bader_electrons_gained_by_the_electrode": -0.24, "bader_charges": {"N259": -1.59, "W1": 0.46, "Zr246": 2.58, "Zr245": 2.51}, "their_changes_from_the_clean_stack": {"W1": 0.27, "Zr246": -0.04, "Zr245": 0.12}, "spin_on_the_near_atoms_muB": 0.0, "shift_of_the_oxide's_bands_eV_by_distance_from_that_interface": {"4 Å": -0.03, "7 Å": -0.03, "9 Å": -0.02, "12 Å": -0.02, "14 Å": -0.01}}, "r²SCAN": {"oxide_edges_nearest_the_defect_in_the_clean_stack_eV": {"valence": -3.21, "conduction": 1.24}, "those_edges_as_the_layer_of_defects_shifts_them_eV": {"valence": -3.23, "conduction": 1.22}, "peaks_that_it_adds_in_that_gap": [{"eV": -2.7, "state": "filled", "states_on_the_near_atoms": 0.4, "mostly_on": ["N259"]}], "bader_electrons_gained_by_the_electrode": -0.22, "bader_charges": {"N259": -1.54, "W1": 0.43, "Zr246": 2.54, "Zr245": 2.47}, "their_changes_from_the_clean_stack": {"W1": 0.23, "Zr246": -0.05, "Zr245": 0.12}, "spin_on_the_near_atoms_muB": 0.0, "shift_of_the_oxide's_bands_eV_by_distance_from_that_interface": {"4 Å": -0.02, "7 Å": -0.03, "9 Å": -0.02, "12 Å": -0.02, "14 Å": -0.01}}, "PBEsol": {"oxide_edges_nearest_the_defect_in_the_clean_stack_eV": {"valence": -2.83, "conduction": 1.04}, "those_edges_as_the_layer_of_defects_shifts_them_eV": {"valence": -2.86, "conduction": 1.02}, "peaks_that_it_adds_in_that_gap": [{"eV": -2.59, "state": "filled", "states_on_the_near_atoms": 0.4, "mostly_on": ["N259"]}, {"eV": 0.23, "state": "at the Fermi level", "states_on_the_near_atoms": 0.4, "mostly_on": ["N259", "Zr246"]}], "bader_electrons_gained_by_the_electrode": -0.19, "bader_charges": {"N259": -1.46, "W1": 0.42, "Zr246": 2.42, "Zr245": 2.35}, "their_changes_from_the_clean_stack": {"W1": 0.2, "Zr246": -0.05, "Zr245": 0.12}, "spin_on_the_near_atoms_muB": 0.0, "shift_of_the_oxide's_bands_eV_by_distance_from_that_interface": {"4 Å": -0.02, "7 Å": -0.03, "9 Å": -0.02, "12 Å": -0.01, "14 Å": -0.01}}}, "run_times": ["search of the defect's forms with the learned potential PET-MAD (258 atoms): 242 s on 16 vCPUs (AMD EPYC).", "relaxation with r²SCAN, 4 runs (258 atoms): 137 to 1,117 s each on 16 vCPUs (AMD EPYC, AMD EPYC 9755, Intel Xeon).", "single point with r²SCAN, 4 runs (258 atoms): 379 to 1,458 s each on 32 vCPUs (AMD EPYC, Intel Xeon).", "relaxations with a learned potential, and not DFT (258 atoms): 12 s on one shared H100.", "single point with HSE06, 2 runs (258 atoms): 244 to 366 s each on one H100.", "run in the DFT code that needed a larger machine (258 atoms): 2,530 s on 60 vCPUs (Intel Xeon).", "single point with LAK, 2 runs (258 atoms): 1,555 to 2,820 s each on 32 vCPUs (AMD EPYC).", "single point with PBEsol, 2 runs (258 atoms): 696 to 1,517 s each on 32 vCPUs (AMD EPYC, AMD EPYC 9755)."]}